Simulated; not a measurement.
{"formula": "RbNbO3", "space_group": "P4mm", "property": "point defect", "of": {"defect": "interstitial H"}, "method": {"name": "r²SCAN supercell at one k-point, searched from several starting structures in PBEsol, corrected for its size, and set against HSE06's band edges", "program": "VASP 6.6.1, with our DFT code for the band edges and the permittivity, and pydefect 0.10.1 for the correction", "known_error": "Hydrogen's levels were 0.07 eV from measured ones on average in eight semiconductors, though in wide gaps it came out deep where a shallow state is also seen; formation energies were 0.5 eV off for Schottky and Frenkel pairs, nearly all in halides, and a like calculation of neutral oxygen vacancies was 0.8 eV off."}, "notes": ["Charges from +1 to −1 were calculated, in a supercell of 50 atoms whose images lie 10.2 Å apart. There, at one mean-value k-point, away from Γ, VASP relaxed twelve defect structures with PBEsol, and then, with r²SCAN, the best at each charge that the defect held. A relaxation stops, often at its first step in the second functional, once it is predicted to gain under 4 meV more in the first or 8 meV in the second, and that gain is counted. One that runs out of steps may have up to 50 meV left. The size correction (after Kumagai and Oba) uses a static permittivity of 6 to 42 by axis.", "Only its likeliest places were calculated, so a lower one may have been missed. Only the nearest neighbours are listed, so longer bonds may be left out. In such a compound of Nb, HSE06's gap may be too wide as well as too narrow, and the levels' depths err with it. The edges' error also passes into the formation energies of charged states, and of those with a shallow or localised carrier.", "The remaining notes are on the crystal's structure and ground state.", "The measured crystal that matches it was made under high pressure, and may be only metastable at normal pressure.", "A real form can lie above another if it is made at high pressure or temperature. DFT can also misrank two forms, as r²SCAN puts rutile above anatase, and hcp Co above bcc.", "The gap in r²SCAN is typically 20 to 30% too narrow, by our tests."], "caution": "The crystal's structure or ground state is in some doubt; see the notes after the results.", "values": {"host_band_gap_eV": 3.06, "stable_charges": [1, 0], "transition_levels": [{"charges": "+1/0", "above_valence_band_eV": 3.05, "below_conduction_band_eV": 0.01, "kind": "shallow donor"}], "formation_energy_with_fermi_level_at_valence_band_top_eV": {"+1": -1.52, "0": 1.53, "-1": 4.69}, "formation_energy_with_fermi_level_in_mid_gap_eV": 0.01, "growth_for_these_energies": {"favours_the_defect": "most", "chemical_potentials_from_elements_at_0_K_eV": {"H": -0.71}, "in_equilibrium_with": ["H₂ gas at 1000 K and 1 bar"]}}, "structure": {"cell": {"a": 3.837, "c": 5.506}, "sites": [["Rb", "1a", 0, 0, 0], ["Nb", "1b", 0.5, 0.5, 0.5083], ["O", "1b", 0.5, 0.5, 0.1854], ["O", "2c", 0.5, 0, 0.5974]], "relaxed_in": "r²SCAN", "starting_structure": "a measured one from the Crystallography Open Database"}, "ground_state": {"method": "r²SCAN", "program": "our DFT code", "energy_above_hull_meV_per_atom": 19, "magnetic_order": "none"}, "notes_on_the_results": {"notes": ["Aligned by the mean electrostatic potential, HSE06's valence-band top lies 0.70 eV below r²SCAN's, and its conduction-band bottom 0.30 eV above r²SCAN's, whose gap is 2.07 eV with the supercell's settings. Unless it is said below, a deep level stays put while those edges move, so its depth changes by that edge's shift.", "The level (+1/0) is shallow: no deeper state of its electron was found by a search that began in PBEsol, and a hydrogen-like model with a calculated band mass of 0.51 free-electron masses binds it by roughly 0.014 eV. No negative state was found to be stable in the gap (though the crossing (+1/−1) lies only 0.04 eV inside the conduction band).", "At a charge of +1, it has 1 O at 0.99 Å.", "At a charge of −1 it or the atoms near it can rearrange, but the best such structure that was found misses being stable by 0.10 eV where it comes nearest: it has 1 Nb at 1.88 Å and 4 Rb at 2.65 to 2.69 Å.", "H₂ is taken as no richer than at 1000 K and 1 bar, and all else is at 0 K. Steam and hydrogen's other gaseous compounds are counted only as solids at 0 K, so in a crystal that hydrogen reduces easily the true formation energy is higher. With the Fermi level less than 1.52 eV above the valence-band top its energy is below zero, so it would form until it had pushed the Fermi level back.", "The remaining notes are on the crystal's structure and ground state.", "The crystal's relaxation moved far from the starting structure.", "Its volume ends 17% larger and its cell's c ends 28% longer than in the measured structure from which it began, which is beyond the usual error.", "The crystal lies 19 meV per atom above another structure of this formula, a measured one (COD 1530739) in space group P-1."]}, "run_times": {"this_property": ["Our DFT code, r²SCAN single point (5 atoms, 100 k-points): 6 s on 4 vCPUs (Intel Xeon).", "Our DFT code, HSE06 single point with band energies (5 atoms, 108 k-points, bands at 2 k-points): 11 s on 16 vCPUs (AMD EPYC).", "Our DFT code, r²SCAN single point with band energies (5 atoms, 216 k-points, bands at 4 k-points): 11 s on 4 vCPUs (Intel Xeon).", "Our DFT code, r²SCAN DFPT Γ-point phonons, permittivity and Born charges with their ground state (5 atoms, 100 k-points, further k-points of its own for the field's response): 63 s on 4 vCPUs (Intel Xeon).", "pydefect, finite-size charge corrections, 12 runs: 2 to 5 s each on 4 vCPUs (Intel Xeon), summing to 36 s.", "Its runs, timed or not, include those on the perfect crystal, and any on an element, but not those behind its hull of competing phases."]}}